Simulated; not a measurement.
{"formula": "La2Ni4AuP3", "space_group": "P-4m2", "property": "Mössbauer parameters", "of": {"nucleus": "197Au"}, "method": {"name": "r²SCAN", "program": "dft", "known_error": "Those of linear gold(I) were 11 to 38% too small, and those of square-planar gold(III) up to 1.9 mm/s off, most of all where the measured one is near zero."}, "notes": ["Spin–orbit coupling is left out, which can move the gradients at and beside Au. In our tests it moved some heavy elements' by next to nothing, and Bi's in Bi₂Se₃ by over half.", "The line was fitted to shifts from −1.47 to +2.45 mm/s, so one outside that range may be further off."], "values": {"sites": {"Au": {"isomer_shift_mm_per_s": null, "quadrupole_splitting_mm_per_s": 1.47, "Vzz_1e21_V_per_m2": 13.9, "asymmetry": 0, "Vzz_axis": "along c"}}}, "structure": {"cell": {"a": 4.125, "c": 9.491}, "sites": [["La", "2g", 0, 0.5, 0.2406], ["Ni", "1a", 0, 0, 0], ["Ni", "1b", 0.5, 0.5, 0], ["Ni", "2g", 0, 0.5, 0.6393], ["Au", "1c", 0.5, 0.5, 0.5], ["P", "1d", 0, 0, 0.5], ["P", "2g", 0, 0.5, 0.8773]], "relaxed_in": "r²SCAN", "starting_structure": "a calculated one from the Alexandria database"}, "ground_state": {"method": "r²SCAN", "program": "dft", "energy_above_hull_meV_per_atom": 127, "magnetic_order": "none"}, "notes_on_the_results": {"notes": ["The parameters are for atoms at rest. Velocities are for the γ ray of 77.3 keV. The splitting has the sign of eQVzz, for the ground level's tabulated quadrupole moment Q of +547 mb (Stone, IAEA, INDC(NDS)-0833, 2021).", "At Au the isomer shift comes out as +4.28 mm/s.", "By Löwdin's projections in the DFT code, Au's d orbitals hold 9.64 electrons, and dxy + dx²−y² − (dxz + dyz)/2 − dz² is +0.02, with z along the axis of Vzz. These counts move charge from anions to cations, so they compare only between sites with like neighbours, and to about 0.03 electron. A positive imbalance makes Vzz more positive, but uneven p orbitals, which aren't counted, often outweigh it.", "The isomer shift is against a source in Pt, from the density at the nucleus by a straight line that is fitted to the measured shifts of 12 sites. It misses those by nearly a fifth of their range, so the shift isn't given as a value."]}, "run_times": {"this_property": ["r²SCAN single point with electric field gradients (10 atoms, 2,352 k-points): 5.0 min on 4 vCPUs (Intel Xeon).", "r²SCAN single point with electric field gradients on a coarser k-mesh as a check (10 atoms, 1,152 k-points): 83 s on 4 vCPUs (Intel Xeon).", "r²SCAN single point (10 atoms, 576 k-points): 1.9 min on 4 vCPUs (Intel Xeon).", "Together these used 33 vCPU-minutes."]}}